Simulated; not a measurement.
{"formula": "Ge3SCl4", "space_group": "Cc", "property": "relaxed structure and formation energy", "method": {"name": "r²SCAN+rVV10", "program": "dft", "known_error": "On layered crystals in our tests, it missed measured formation enthalpies by 0.08 eV per atom and volumes by 1.9% on average. Its competing phases and elements may have used any of our builds. Put on one zero, their energies agreed within 0.13 meV per atom in nine of ten, but about one magnetic run in fifty ended in another state."}, "notes": ["The hull is built from a list of measured and predicted phases of these elements, in the same method. Most of those were relaxed by a learned potential and then loosely by DFT, which in a few left the potential's cell as it was.", "A label such as Ge1 counts that element's sites, in the structure's order.", "Our list of phases has no other structure of this formula, so none was compared.", "The gap of a halide in r²SCAN+rVV10 is typically 25 to 35% too narrow, by our tests."], "values": {"formation_energy_eV_per_atom": -0.714, "energy_above_hull_meV_per_atom": 83, "cohesive_energy_eV_per_atom": 3.28, "band_gap_eV": 2.99, "gap_is_direct": false, "least_direct_gap_eV": 3.07, "density_g_per_cm3": 3.08, "volume_Å3_per_atom": 26.37, "magnetic_order": "none", "dimensions_of_bonding": 2, "is_polar": true, "nearest_neighbours_Å": {"Ge–Cl": 2.29, "Ge–S": 2.4}, "neighbours": {"Ge1": "2 Cl at 2.29 and 2.48 Å and 1 S at 2.41 Å [GeCl₂S trigonal pyramid]", "Ge2": "3 Cl (1 at 2.38, 1 at 2.59 and 1 at 2.77 Å) and 1 S at 2.41 Å [GeCl₃S, all to one side, with angles of 80 to 164°; 1 more Cl at 3.31 Å]", "Ge3": "3 Cl (1 at 2.35, 1 at 2.53 and 1 at 2.99 Å) and 1 S at 2.40 Å [GeCl₃S, all to one side, with angles of 80 to 160°; 1 more Cl at 3.48 Å]", "S": "3 Ge (1 at 2.40 and 2 at 2.41 Å)", "Cl1 and Cl2": "2 Ge at 2.38 to 2.59 Å (82 to 99° apart)", "Cl3 and Cl4": "2 Ge (1 at 2.29 to 2.35 and 1 at 2.77 to 2.99 Å) (94 to 114° apart)"}, "shortest_distances_of_other_pairs_Å": {"Ge–Ge": 3.34}, "lowest_mixture_of_other_formulas": [{"formula": "GeCl4", "space_group": "P2_1/c", "share_of_atoms": 0.625, "formation_energy_eV_per_atom": -1.155, "structure_is_from": "the Materials Project"}, {"formula": "GeS2", "space_group": "I-42d", "share_of_atoms": 0.188, "formation_energy_eV_per_atom": -0.399, "structure_is_from": "the Materials Project"}, {"formula": "Ge", "share_of_atoms": 0.188}], "energy_above_that_mixture_meV_per_atom": 83}, "structure": {"cell": {"a": 15.136, "b": 6.556, "c": 10.279, "beta": 124.18}, "sites": [["Ge", "4a", 0, 0.0614, 0], ["Ge", "4a", 0.0975, 0.4797, 0.6552], ["Ge", "4a", 0.2854, 0.0767, 0.9293], ["S", "4a", 0.4527, 0.2536, 0.0763], ["Cl", "4a", 0.0089, 0.2372, 0.2208], ["Cl", "4a", 0.1872, 0.3916, 0.9255], ["Cl", "4a", 0.232, 0.1768, 0.6756], ["Cl", "4a", 0.3349, 0.3028, 0.3206]], "relaxed_in": "r²SCAN+rVV10", "before_relaxation": {"source": "a calculated one from the Alexandria database", "space_group": "Cc", "cell": {"a": 15.322, "b": 6.701, "c": 10.992, "beta": 122.49}, "sites": [["Ge", "4a", 0, 0.0294, 0], ["Ge", "4a", 0.1093, 0.4696, 0.6791], ["Ge", "4a", 0.2867, 0.0542, 0.9326], ["S", "4a", 0.4493, 0.2331, 0.0748], ["Cl", "4a", 0.0314, 0.2117, 0.2188], ["Cl", "4a", 0.1691, 0.3615, 0.9198], ["Cl", "4a", 0.2383, 0.1482, 0.6967], ["Cl", "4a", 0.3376, 0.3182, 0.3526]]}}, "notes_on_the_results": {"notes": ["DFT reaches this structure both by itself and after a learned potential has taken the relaxation's first steps. No distortion of lower symmetry was looked for, except any that an order of spins or orbitals brings, so the crystal may be unstable against one.", "Through its 1 S and 2 Cl, Ge1 shares corners with 4 Ge (Ge–Cl/S–Ge 82 to 127°). Through their 1 S and 3 Cl, Ge2 and Ge3 each share an edge with 1 Ge, and corners with 3 Ge (Ge–Cl/S–Ge 82 to 127°).", "The strongest bonds, judged by their lengths, form layers, and the shortest contact between those is Cl–Cl at 3.41 Å.", "The formation energy is relative to diamond Ge, orthorhombic S₈ and Cl₂ molecules.", "No moments survive from a start with parallel spins.", "The band gap is indirect, from the zone-boundary point k = (0.5, 0.5, 0) to a point near k = (1, 0.32, 0). The least direct gap lies at a point near k = (0, 0.61, 0). Here k is in the reciprocal axes of the conventional cell."]}, "run_times": {"relaxation_and_ground_state": ["The learned potential PET-MAD, first guess at the structure, which DFT may not use (16 atoms): 9 s on 4 vCPUs (Intel Xeon).", "r²SCAN+rVV10 single point, 2 runs (16 atoms, 24 k-points, spin-polarised): 11 to 15 s each on 16 vCPUs (Intel Xeon).", "r²SCAN+rVV10 relaxation, 4 runs (16 atoms): from 15 s (18 k-points, 11 steps) to 26 s (24 k-points, 10 steps) on 16 vCPUs (Intel Xeon), summing to 80 s.", "r²SCAN+rVV10 single point with band energies, 2 runs (16 atoms, 24 k-points): 26 s (bands at 52 k-points) and 27 s (bands at 66 k-points) on 16 vCPUs (Intel Xeon).", "Together these used 43 vCPU-minutes."]}}